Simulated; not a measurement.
{"formula": "Fr2Mn3Cl8", "space_group": "C2/m", "property": "orbital make-up of the electronic states", "method": {"name": "r²SCAN+U+rVV10 (U = 1.7 eV on Mn), with Löwdin's projections of the states", "program": "our DFT code", "known_error": "In our tests on eleven compounds of Cr to Ni, VASP's U, which acts on other orbitals than our DFT code's, gave the d states 1 to 9 points more of the valence edge, in one made the lowest empty state another band's, and moved the d states' centre up by up to 0.4 eV and the anion's p down by up to 0.6 in the five where those were compared, while another choice of orbitals often changes a share by 10 to 60% of itself."}, "notes": ["Our DFT code projects the states on free atoms' orbitals, made orthogonal by Löwdin's method, and our own script averages over energy, so counts and shares are approximate.", "A shell's centre is the mean energy of the middle 80% of its filled states, over all its element's atoms, and its marks are the means around their 10% and 90% points. Its count includes its share of the bonds, so a formally empty shell has one too.", "Energies are from the valence-band top, and states are counted down to −12 eV, or −17 for Cl 3p. A shell may have gaps between its marks, so its centre is a mean and needn't be a level. Weight in a distant band can pull a mark far out, and the centre too.", "The U lowers the filled states of the shell that it acts on and raises the empty ones, so these figures depend on its size.", "The shares of the highest filled and the lowest empty state are means over any states that are degenerate with them. Those within 0.3 eV can differ, since a flatter band nearby can outweigh that state.", "The values leave out spin–orbit coupling.", "The remaining notes are on the crystal's structure and ground state.", "Nearly all the compounds of Fr from which the hull is built are copies of like elements' compounds, so a missing competing phase is likelier than usual.", "In our tests on five chlorides and bromides, the gap in r²SCAN with a U was up to 1.5 eV too narrow.", "r²SCAN+U+rVV10 can choose the wrong magnetic order, or give one to a crystal that really has none."], "caution": "Some of these results are doubtful; see the notes after them.", "structure": {"cell": {"a": 16.714, "b": 7.603, "c": 6.584, "beta": 106.39}, "sites": [["Fr", "4i", 0.2615, 0, 0.8286], ["Mn", "2a", 0, 0, 0], ["Mn", "4h", 0, 0.2599, 0.5], ["Cl", "4i", 0.0881, 0, 0.3925], ["Cl", "4i", 0.4027, 0, 0.5439], ["Cl", "8j", 0.0838, 0.2322, 0.8813]], "relaxed_in": "r²SCAN+U+rVV10 (U = 1.7 eV on Mn)", "starting_structure": "a guess, made by putting other elements into another crystal's structure, with its cell estimated from like compounds, by learned potentials and a fit to DFT's volumes"}, "values": {"filled_shells": {"Mn 3d": {"electrons_per_atom": 5.2, "centre_eV": -2.84, "lower_mark_eV": -4.1, "upper_mark_eV": -0.7}, "Cl 3p": {"electrons_per_atom": 5.7, "centre_eV": -2.37, "lower_mark_eV": -4.0, "upper_mark_eV": -1.0}}, "shares_within_0.3_eV_of_the_valence_band_top_percent": {"Cl 3p": 64, "Mn 3d": 35, "the rest": 2}, "shares_within_0.3_eV_of_the_conduction_band_bottom_percent": {"Mn 3d": 6, "Cl 3p": 2, "the rest": 91}, "shares_of_the_highest_filled_state_percent": {"Cl 3p": 64, "Mn 3d": 34, "the rest": 1}, "shares_of_the_lowest_empty_state_percent": {"Mn 3d": 2, "Cl 3p": 1, "the rest": 97}}, "ground_state": {"method": "r²SCAN+U+rVV10", "program": "our DFT code", "energy_above_hull_meV_per_atom": 73, "magnetic_order": "antiferromagnetic"}, "notes_on_the_results": {"notes": ["The rest of the states lies in shells that aren't named, such as most elements' outer s, or in no orbital, as between the atoms. At the conduction-band bottom it is so large that the named shells are a poor description. Most metals' empty p shells aren't projected on, so their neighbours' counts and shares take in part of that weight."]}, "run_times": {"this_property": ["Our DFT code, r²SCAN+U+rVV10 single point with density of states (26 atoms, 36 k-points, 252-point k-mesh for the density of states, spin-polarised): 6.5 min on 16 vCPUs (Intel Xeon)."]}}